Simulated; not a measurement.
{"formula": "Y5BiSb4", "space_group": "Immm", "property": "band gap", "method": {"name": "HSE06, without phonons or spin–orbit coupling, but for the values that name the coupling", "program": "dft", "known_error": "In our tests HSE06 closed several narrow gaps, of up to 0.3 eV, and an optical one of 0.75 eV. A zero can also be false where the real crystal has a lower symmetry."}, "values": {"band_gap_eV": 0.0, "band_gap_with_spin_orbit_eV": 0.0}, "structure": {"cell": {"a": 4.387, "b": 6.202, "c": 21.942}, "sites": [["Y", "2a", 0, 0, 0], ["Y", "4i", 0, 0, 0.1996], ["Y", "4i", 0, 0, 0.3978], ["Bi", "2d", 0.5, 0, 0.5], ["Sb", "4j", 0.5, 0, 0.1], ["Sb", "4j", 0.5, 0, 0.2991]], "relaxed_in": "r²SCAN+rVV10", "starting_structure": "a calculated one from the Alexandria database"}, "ground_state": {"method": "r²SCAN+rVV10", "program": "dft", "energy_above_hull_meV_per_atom": 1, "band_gap_eV": 0.0, "band_gap_with_spin_orbit_eV": 0.0, "magnetic_order": "none"}, "notes_on_the_results": {"notes": ["When HSE06 is made self-consistent with spin–orbit coupling, there is still no gap."]}, "run_times": {"this_property": ["HSE06 single point with band energies (10 atoms, 64 k-points, bands at 4 k-points): 26 s on 16 vCPUs (AMD EPYC).", "r²SCAN+SOC single point with band energies (10 atoms, 96 k-points, with a search for the band edges over many further k-points): 32 s on 16 vCPUs (AMD EPYC).", "HSE06+SOC single point with band energies (10 atoms, 64 k-points, bands at 3 k-points): 2.1 min on 32 vCPUs (AMD EPYC).", "r²SCAN single point, 2 runs (10 atoms): 7 s (36 k-points) and 20 s (336 k-points) on 4 vCPUs (AMD EPYC).", "r²SCAN single point with band energies (10 atoms, 160 k-points, bands at 156 k-points): 30 s on 16 vCPUs (Intel Xeon).", "Together these used 93 vCPU-minutes."]}}